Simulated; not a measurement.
{"formula": "MgCdGe2O6", "space_group": "C2/c", "property": "Bader charges", "method": {"name": "r²SCAN, with Bader's analysis of the density", "program": "our DFT code", "known_error": "In our tests on over 100 crystals, our DFT code's and VASP's mean charges of an element differed by 0.01 e in the median, and by about 0.3 e at most, in perchlorates, where our DFT code's match a calculation with all the electrons."}, "notes": ["A Bader charge is not an oxidation state: in a salt it's usually smaller, and in an alloy it also counts how the atoms share the space.", "Our own script averages the atoms' charges, and gives any maximum of the density on a bond between two like atoms of a non-metal or metalloid to those atoms.", "The remaining notes are on the crystal's structure and ground state.", "The gap in r²SCAN is typically 20 to 30% too narrow, by our tests."], "values": {"mean_charges_e": {"Mg": 1.78, "Cd": 1.36, "Ge": 2.45, "O": -1.34}, "mean_basin_volumes_Å3": {"Mg": 4.9, "Cd": 13.6, "Ge": 8.0, "O": 14.3}}, "structure": {"cell": {"a": 9.816, "b": 9.466, "c": 5.238, "beta": 99.63}, "sites": [["Mg", "4e", 0, 0.2242, 0.25], ["Cd", "4e", 0, 0.5948, 0.25], ["Ge", "8f", 0.1966, 0.091, 0.7817], ["O", "8f", 0.1125, 0.225, 0.6035], ["O", "8f", 0.1238, 0.3963, 0.1577], ["O", "8f", 0.1446, 0.068, 0.0956]], "relaxed_in": "r²SCAN", "starting_structure": "a calculated one from the Alexandria database"}, "ground_state": {"method": "r²SCAN", "program": "our DFT code", "energy_above_hull_meV_per_atom": 30, "magnetic_order": "none"}, "run_times": {"this_property": ["Our DFT code, r²SCAN single point with Bader charges (20 atoms, 196 k-points): 10 s on 16 vCPUs (Intel Xeon)."]}}